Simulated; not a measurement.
{"formula": "Cs4Au3Tl", "space_group": "Pmm2", "property": "optical response and colour of a metal", "method": {"name": "r²SCAN", "program": "dft", "known_error": "In our tests on 21 metals, its reflectance near 633 nm missed the measured one by 4 percentage points in the median, but by 19 to 28 in copper, TiN and AuAl₂, and in an earlier test by 38 in VN."}, "notes": ["The spectrum is that of independent particles, without local fields or spin–orbit coupling. The free electrons' damping isn't calculated, but taken as 0.1 eV. The transitions between bands are smeared by 0.1 eV, and their lifetimes, which would smooth peaks and dips, are left out.", "A reflectance is a flat surface's at normal incidence, and the colour is that of its mirror reflection in daylight. They and ε are means over polarisations. The film is free-standing and has that mean ε, and the sunlight is AM1.5G. The sphere is far smaller than the wavelength, and a value for a range is a mean over photon energy.", "r²SCAN puts the filled d bands of Au too high, so any transitions from them begin too low, in a true metal by some tenths of an eV.", "The lowest plasmon is taken as the first energy at which ε₁ rises through zero with an ε₂ under 2, or under 5 if that zero is sharp. The strongest peak of energy loss can lie far higher."], "values": {"unscreened_plasma_energy_of_free_electrons_eV": 1.94, "least_unscreened_plasma_energy_over_polarisations_eV": 0.47, "polarisation_of_plasmon_and_onset": "along a", "lowest_plasmon_eV": 1.19, "interband_onset_eV": null, "width_of_clear_window_above_plasmon_eV": 0.0, "reflectance_percent": {"450 nm": 29, "550 nm": 25, "633 nm": 22, "650 nm": 22}, "permittivity_at_633_nm": {"ε1": 4.4, "ε2": 4.5}, "interband_ε2": {"0.5 eV": 6.0, "0.75 eV": 10, "1 eV": 6.0, "1.25 eV": 3.5, "1.5 eV": 4.2, "2 eV": 4.5, "3 eV": 4.2, "5 eV": 3.4}, "colour_CIELAB": {"L*": 57, "a*": -2, "b*": -6, "C*": 6}, "sunlight_absorbed_by_an_opaque_piece_percent": 71, "daylight_through_a_10_nm_film_percent": 57, "width_of_hyperbolic_range_eV": 0.42, "absorption_of_a_small_sphere_in_water_um2_per_um3": {"400 to 700 nm": 14, "700 to 1350 nm": 10}, "mean_interband_ε2_from_800_to_2500_nm": 6.3}, "structure": {"cell": {"a": 4.992, "b": 5.196, "c": 13.383}, "sites": [["Cs", "1a", 0, 0, 0], ["Cs", "1b", 0, 0.5, 0.4789], ["Cs", "1c", 0.5, 0, 0.6787], ["Cs", "1d", 0.5, 0.5, 0.2172], ["Au", "1a", 0, 0, 0.2886], ["Au", "1b", 0, 0.5, 0.7902], ["Au", "1c", 0.5, 0, 0.4041], ["Tl", "1d", 0.5, 0.5, 0.892]], "relaxed_in": "r²SCAN", "starting_structure": "a calculated one from the Alexandria database"}, "ground_state": {"method": "r²SCAN", "program": "dft", "energy_above_hull_meV_per_atom": 47, "magnetic_order": "none"}, "notes_on_the_results": {"notes": ["The free electrons' plasma energy is 1.94 eV (2.6 along a, 2.0 along b and 0.5 along c). The plasmon is given for light polarised along a, where the crystal conducts best. That polarisation's ε₁ first rises through zero at 0.55 eV, but with an ε₂ of 24 that is too damped to count as a plasmon. The lowest zero that is sharp, or has little loss, is the plasmon at 1.19 eV. By axis, the lowest plasmons are: 1.19 eV (a zero at 0.55 eV is too damped) along a, none under 8 eV (a zero at 1.07 eV is too damped) along b and 6.39 eV (a zero at 4.77 eV is too damped) along c.", "Up to 8 eV, the mean ε₂ of the transitions between bands has local peaks of 12 at 0.7 eV, 7.6 at 2.6 eV, 5.2 at 3.9 eV and 1.4 at 7.2 eV. For light polarised along a, the ε₂ of the transitions between bands is already over 1 at 0.3 eV, the lowest energy that is looked at, so no onset is given. It is over 1 at the plasmon, so no clear window, in which it would stay under 1, opens there.", "At 633 nm, by axis, ε is 5.4 + 7.5i along a, 4.1 + 1.6i along b and 3.7 + 4.3i along c. Depending on the polarisation, it reflects 31% along a, 13% along b and 21% along c, a contrast of 17 points by the unrounded values.", "Between 0.5 and 5 eV, a small sphere of it in water absorbs with its most prominent peak at 1.10 eV, where its cross-section for each volume is 16 μm² per μm³ and ε is −3.1 + 4.0i for the polarisation that absorbs most. By 5 eV that cross-section has risen further, to 66. The sphere's plasmon needs ε₁ near −3.5 and a small ε₂.", "From 0.3 eV, the lowest energy that is looked at, to 0.72 eV the crystal is hyperbolic: ε₁ is negative for one polarisation and positive for another, and in both larger in size than ε₂. The loss matters least at 0.48 eV, where ε is −10 + 16i along a, −18 + 7.6i along b and 11 + 2.1i along c. Its upper end is set by the negative ε₁, and just beyond it ε is −4.2 + 4.2i along b.", "The remaining notes are on the crystal's structure and ground state.", "Spin–orbit coupling takes the ground state's density of states at the Fermi level from 0.38 to 0.30 per eV per atom."]}, "run_times": {"this_property": ["r²SCAN single point with independent-particle optics (8 atoms, 196 k-points, 98-point k-mesh for the optics, 144 bands, k·p interpolation between the k-points): 2.2 min on 4 vCPUs (Intel Xeon)."]}}